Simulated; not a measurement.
{"formula": "Y2ZnNiO6", "space_group": "R-3", "property": "large polarons", "method": {"name": "r²SCAN+U (U = 2.4 eV on Ni), by Fröhlich's model and Feynman's solution of it, from the band masses, the Born charges and the vibrations at Γ", "program": "dft", "known_error": "In our tests on six simple semiconductors and halides, the electrons' coupling lay within 20% of the value that follows from measurements in five (listed by Devreese, arXiv:cond-mat/0004497) and was half of it in CuCl (whose measured phonon we took from memory), and holes, edges of d or f bands and compounds of Pb, Bi or Po weren't tested."}, "notes": ["Masses are in electron masses, at the polar phonons' energy from each band edge, and α is the Fröhlich coupling. The model leaves out short-range forces, which can trap a carrier whatever its α.", "Here k is in the reciprocal vectors of the cell that is given.", "The remaining notes are on the crystal's structure and ground state.", "In a compound of low-spin Fe, Co or Ni without moments, the gap in r²SCAN+U can be too wide as well as too narrow."], "caution": "Some of these results are doubtful; see the notes after them.", "values": {"electron_frohlich_coupling": 2.63, "electron_polaron_binding_meV": 128, "electron_polaron_mass_m_e": 4.1, "hole_frohlich_coupling": 2.42, "hole_polaron_binding_meV": 116, "hole_polaron_mass_m_e": 3.1, "mean_longitudinal_polar_phonon_meV": 47}, "structure": {"cell": {"a": 5.431, "c": 12.559}, "sites": [["Y", "6c", 0, 0, 0.2576], ["Zn", "3a", 0, 0, 0], ["Ni", "3b", 0, 0, 0.5], ["O", "18f", 0.0225, 0.4219, 0.2505]], "relaxed_in": "r²SCAN+U (U = 2.4 eV on Ni)", "starting_structure": "a calculated one from the Alexandria database"}, "ground_state": {"method": "r²SCAN+U", "program": "dft", "energy_above_hull_meV_per_atom": 63, "magnetic_order": "none"}, "notes_on_the_results": {"notes": ["ε∞ is 7.37 and ε₀ is 27.3, and 1/ε∞ − 1/ε₀, as a mean over directions, is 0.0970. The longitudinal polar modes that screen most lie between 24 and 85 meV. One mean stands for them only roughly.", "Electrons, at the zone-boundary point k = (0, 0.5, 1): the conductivity mass is 2.1, and α uses ⟨√m⟩² = 2.4. Summed over the polar modes, α is 2.63, and with a mean phonon of 47 meV the length √(ħ/2mω) is 5.8 Å. The polaron is bound by 128 meV, and its mass is 4.1. With the band's anisotropy, the coupling is taken to add to the polaron's mass as α = 3.10 would in a round band. By direction and band, the masses run from about 1.3 to 6.1 or more, so one mass stands for them only roughly. So heavy a carrier, with so short a length, may really be a small polaron, which this model doesn't describe.", "Holes, at the zone-boundary point k = (0.5, 0, 0.5): the conductivity mass is 1.6, and α uses ⟨√m⟩² = 2.0. Summed over the polar modes, α is 2.42, and with a mean phonon of 46 meV the length √(ħ/2mω) is 6.5 Å. The polaron is bound by 116 meV, and its mass is 3.1. With the band's anisotropy, the coupling is taken to add to the polaron's mass as α = 3.17 would in a round band. By direction and band, the masses run from about 0.90 to 11 or more, so one mass stands for them only roughly."]}, "run_times": {"this_property": ["r²SCAN+U DFPT Γ-point phonons, permittivity and Born charges with their ground state (10 atoms, 5×5×5 k-mesh, further k-points of its own for the field's response): 44 s on 16 vCPUs (Intel Xeon).", "r²SCAN+U single point with band energies, 2 runs (10 atoms, 7×7×7 k-mesh, bands at 189 k-points): 9 s each on 16 vCPUs (Intel Xeon).", "Together these used 17 vCPU-minutes."]}}